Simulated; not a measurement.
{"formula": "La6CoIr2Pt", "space_group": "R3", "property": "Bader charges", "method": {"name": "r²SCAN, with Bader's analysis of the density", "program": "our DFT code", "known_error": "In our tests on over 100 crystals, our DFT code's and VASP's mean charges of an element differed by 0.01 e in the median, and by about 0.3 e at most, in perchlorates, where our DFT code's match a calculation with all the electrons."}, "notes": ["Sites are numbered by element in the order of the structure's list, and are given only where an element's atoms differ by 0.05 e or more.", "A Bader charge is not an oxidation state: in a salt it's usually smaller, and in an alloy it also counts how the atoms share the space.", "Our own script averages the atoms' charges, and gives any maximum of the density on a bond between two like atoms of a non-metal or metalloid to those atoms.", "Electrons between the atoms, as in an electride, count as an atom's unless the density has a maximum there.", "The values leave out spin–orbit coupling.", "The remaining notes are on the crystal's structure and ground state.", "r²SCAN puts the magnetic metals Cr, Fe and Co too low in energy beside many of their compounds, so one that has been made can seem unstable, most of all where that element is among its competing phases."], "values": {"mean_charges_e": {"La": 1.18, "Co": -1.48, "Ir": -1.95, "Pt": -1.72}, "charges_of_unlike_sites_e": {"Ir1": -1.97, "Ir2": -1.92}, "mean_basin_volumes_Å3": {"La": 27.9, "Co": 26.4, "Ir": 34.2, "Pt": 34.0}}, "structure": {"cell": {"a": 7.2, "c": 19.799}, "sites": [["La", "9b", 0.0054, 0.66, 0], ["La", "9b", 0.0109, 0.3395, 0.1628], ["Co", "3a", 0, 0, 0.4095], ["Ir", "3a", 0, 0, 0.2474], ["Ir", "3a", 0, 0, 0.7516], ["Pt", "3a", 0, 0, 0.9139]], "relaxed_in": "r²SCAN", "starting_structure": "a calculated one from the Alexandria database"}, "ground_state": {"method": "r²SCAN", "program": "our DFT code", "energy_above_hull_meV_per_atom": 93, "magnetic_order": "none"}, "run_times": {"this_property": ["Our DFT code, r²SCAN single point with Bader charges (10 atoms, 7×7×7 k-mesh): 24 s on 16 vCPUs (AMD EPYC)."]}}